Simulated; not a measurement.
{"formula": "RbOs2O6", "space_group": "Fd-3m", "property": "sound speeds, the Debye temperature, and rough estimates of the thermal conductivity", "method": {"name": "Christoffel's equation for sound, starting from the crystal as relaxed in vdW-DF-cx", "program": "VASP 6.6.1", "run_in": "vdW-DF-cx", "by_quantity": ["Debye temperature, longitudinal speed of sound, transverse speed of sound: vdW-DF-cx, from the elastic constants"], "in_general": "The elastic constants, from strained cells in the ground state's own method, give the speeds and the Debye temperature. Cahill's model gives the conductivity of a glass, and Slack's formula a rough one for the crystal, with no scattering calculated and the anharmonicity guessed from Poisson's ratio. In our test on 51 measured crystals, with r²SCAN's elastic constants, Slack's was typically off by a factor of 2.6, either way. The ground state's own program gives the stresses. Our own scripts fit the elastic constants to them, and apply the published formulas."}, "structure": {"origin_choice": 2, "cell": {"a": 10.135}, "sites": [["Rb", "8a", 0.125, 0.125, 0.125], ["Os", "16d", 0.5, 0.5, 0.5], ["O", "48f", 0.4346, 0.125, 0.125]], "relaxed_in": "vdW-DF-cx", "starting_structure": "a measured one from the Crystallography Open Database"}, "values": {"longitudinal_sound_speed_of_a_polycrystal_in_km/s": 5.91, "shear_sound_speed_of_a_polycrystal_in_km/s": 3.45, "Debye_mean_of_the_sound_speeds_in_km/s": 3.81, "highest_sound_speed_in_any_direction_in_km/s": 6.1, "lowest_sound_speed_in_any_direction_in_km/s": 3.13, "acoustic_impedance_of_a_polycrystal_in_MRayl": 42.4, "Debye_temperature_from_the_elastic_constants_in_K": 466, "least_lattice_thermal_conductivity_at_300_K_by_Cahill's_model_in_W/(m_K)": 1.04, "lattice_thermal_conductivity_at_300_K_by_Slack's_formula_in_W/(m_K)": null}, "notes_on_the_results": {"notes": ["Sound, from the elastic constants by VASP's vdW-DF-cx: in a polycrystal 5.91 km/s lengthwise and 3.45 in shear, from a bulk modulus of 137 GPa, a shear modulus of 85.1 GPa and a density of 7.17 g/cm³. Its acoustic impedance is 42.4 MRayl.", "The three waves' speeds in km/s are 5.67, 3.68 and 3.68 along a. Over all directions they range from 3.13 to 6.10.", "Debye temperature: 466 K, from a mean speed of 3.81 km/s, which is over the single crystal's directions and weights the slowest waves most.", "Cahill's model gives 1.04 W/(m K) at 300 K for the conductivity that its lattice would have as a glass, which is roughly the least that it could have.", "In vdW-DF-cx it is a metal, whose electrons carry and scatter heat, so Slack's estimate is left out."]}, "run_times": {"this_calculation": ["The learned potential PET-OMat, finite-difference Hessian to precondition DFT's relaxation, 2 runs (18 atoms): 12 s each on 4 vCPUs (AMD EPYC).", "VASP, vdW-DF-cx relaxation in a fixed cell for the elastic constants, 2 runs (18 atoms, 8×8×8 k-mesh): 16 min (5 steps) and 25 min (4 steps) on 32 vCPUs.", "Together these used 22 vCPU-hours."]}}